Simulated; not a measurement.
{"formula": "AuSn4", "space_group": "Ccce", "property": "barrier to an atom's migration", "of": {"atom": "Sn", "mechanism": "vacancy", "path": "the easiest"}, "method": {"name": "r²SCAN in a supercell, on paths from nudged elastic bands in the learned potential PET-MAD", "program": "The DFT code, with UPET 0.3.1 and ASE 3.30 for the paths", "known_error": "For vacancies in eight pure metals in our tests, plain r²SCAN missed measured barriers by 0.12 eV on average."}, "notes": ["The barrier is the least energy, above the lowest form of one isolated vacancy, at which the hops that were found join into an endless path. The energy to make the vacancy, its binding to other defects, and zero-point motion are left out.", "The supercell has 60 atoms and repeats every 11.9 Å, with the crystal's lattice held. The vacancy is neutral, since the crystal is a metal.", "The potential's own values, the hops' lengths and the size corrections come from structures that the learned potential PET-MAD relaxed and DFT didn't. The potential was trained on r²SCAN.", "Only hops between Sn's own sites were tried, though in an alloy a path through another element's may be lower.", "Each energy has its own size correction, for the strain between the defect and its periodic copies, which the potential finds in a cell of 300 atoms.", "Fixed settings of the search for hops, unless a run says otherwise: BFGS relaxes the defect's forms to 0.015 eV/Å or for 150 steps, whichever comes first. A band starts with 5 to 9 images between its ends, and has springs of 1 eV/Å² and the improved tangent. FIRE moves it to 0.3 eV/Å or for 25 steps, and then, with its top image climbing and looser limits for the others, to 0.04 eV/Å or for 80 steps. A band that passes a resting place is split there. A top image that hasn't settled is then moved on its own, by BFGS. A hop is given up if its ends relax to other places, if over 0.12 eV/Å is left on its top image, or if an atom jumps over 2.2 Å between images. In a larger cell BFGS relaxes each form and saddle to 0.01 eV/Å or for 110 steps, with a saddle kept from moving along its band. Any band still running 120 minutes into the search is stopped, and so is any relaxation at 180 minutes.", "Fixed settings of DFT's correction of a hop: it takes up to 10 quasi-Newton steps, which start from the potential's force constants and move no atom over 0.2 Å. They end once the next is predicted to change the energy by under 0.02 eV, or 0.06 after the last that is allowed, and that change is added. A saddle whose first forces reach 0.15 eV/Å (rms) is also tested by a step off it, if any step is left.", "The values leave out spin–orbit coupling.", "The remaining notes are on the crystal's structure and ground state.", "r²SCAN puts grey tin, the reference for Sn, about 0.1 eV per atom too far below white tin, the metal (against the real difference in Mehl et al., arXiv:2010.07168). So a metal's formation energy can be about 0.1 eV too high for each Sn atom, as our fit to measured intermetallics also finds, with a wide scatter. That changes its energy above the hull only where elemental Sn is a competing phase."], "caution": "Some of these results are doubtful; see the notes after them.", "values": {"barrier_eV": 0.2, "path_crosses_the_crystal": "along c", "hops_calculated_in_DFT": [{"between": "the plain vacancy and the split vacancy", "length_Å": 1.84, "saddle_above_the_lowest_form_eV": 0.2}, {"between": "the plain vacancy and the split vacancy", "length_Å": 1.7, "saddle_above_the_lowest_form_eV": 0.2}], "energy_above_the_lowest_form_eV": {"the plain vacancy": 0.0, "the split vacancy": 0.17}, "neighbours_of_the_moving_atom": {"at_the_limiting_saddle": "1 Au at 2.77 Å and 4 Sn at 2.94 to 3.41 Å", "nearest_other_atom_there": "Sn at 3.61 Å", "nearest_Au_there_had_they_not_moved": "2.62 Å", "nearest_Au_when_it_is_on_its_lattice_site": "2 at 2.90 Å"}, "size_correction_in_the_barrier_eV": -0.01, "by_the_learned_potential_alone": {"barrier_eV": 0.2, "energies_along_the_limiting_hop_without_size_correction_eV": [0.0, 0.06, 0.16, 0.21, 0.2, 0.19, 0.17], "limiting_hop_bows_by_Å": 0.0}}, "structure": {"origin_choice": 2, "cell": {"a": 6.577, "b": 11.853, "c": 6.538}, "sites": [["Au", "4a", 0, 0.25, 0.25], ["Sn", "16i", 0.1647, 0.1194, 0.5852]], "relaxed_in": "r²SCAN", "starting_structure": "a measured one from the Crystallography Open Database"}, "ground_state": {"method": "r²SCAN", "program": "dft", "energy_above_hull_meV_per_atom": 85, "magnetic_order": "none"}, "notes_on_the_results": {"notes": ["As the potential relaxes it, without DFT, the vacancy is lowest on a single site. It is 0.17 eV higher when split, with one Sn between two empty sites that lie 3.46 Å apart (that Sn has 1 Au at 2.74 Å and 3 Sn at 2.94 to 3.05 Å).", "On the potential's vacancy and saddle, r²SCAN found forces of 0.05 eV/Å (rms). Relaxing them in r²SCAN moved atoms by up to 0.06 Å. That took 1 step for the vacancy and 1 step for the saddle.", "By the potential alone, on structures that it relaxed and with its size corrections, joining hops into one network in the ac plane takes 0.16 eV more than its own easiest path.", "No barrier is given for all three directions, since the search in the learned potential failed to reach the saddle of a hop that may decide the barrier, and a second search, in PET-OMat, gave no sound path either.", "In the supercell the potential has 0.21 eV for the saddle that limits its own easiest path, and on the same structures, with no atom moved, a second potential, PET-OMat, has 0.24 eV.", "The search follows a limited number of forms and hops, and can miss a lower path. Of 40 candidate hops, 34 were followed to a saddle, and 24 of those proved to be several hops in a row.", "The remaining notes are on the crystal's structure and ground state.", "The crystal's relaxation began in space group Aea2 with 10 atoms in the primitive cell, and ended within 0.03 Å of the higher symmetry of space group Ccce."]}, "run_times": {"this_property": ["The learned potential PET-MAD, relaxations and nudged elastic bands for a vacancy's hops (59 atoms, at least 34 paths, minima and saddles relaxed again with 299 atoms): 26 min on 16 vCPUs (AMD EPYC).", "The learned potential PET-MAD, finite-difference Hessian to precondition DFT's steps, 4 runs (59 atoms): 33 to 44 s each on 4 vCPUs (AMD EPYC), summing to 2.7 min.", "r²SCAN single point, 8 runs (59 atoms, 48 k-points): 2.2 to 2.7 min each on 16 vCPUs (AMD EPYC), summing to 20 min.", "Together these used 12 vCPU-hours."]}}